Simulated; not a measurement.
{"formula": "TaNi4Ga", "space_group": "C2/m", "property": "relaxed structure and formation energy", "method": {"name": "r²SCAN", "program": "dft", "known_error": "On alloys and other crystals with few anions or none in our tests, it missed measured formation enthalpies by 0.05 eV per atom and volumes by 1.5% on average. Its competing phases and elements may have used any of our builds. Put on one zero, their energies agreed within 0.13 meV per atom in nine of ten, but about one magnetic run in fifty ended in another state."}, "notes": ["A learned potential took the relaxation's first steps, and DFT finished it. No distortion of lower symmetry was looked for, except any that an order of spins or orbitals brings, so the crystal may be unstable against one.", "The values with spin–orbit coupling rest on a further run, with no atom moved. All the others leave it out.", "The hull is built from a list of measured and predicted phases of these elements, in the same method. Most of those were relaxed by a learned potential and then loosely by DFT, which in a few left the potential's cell as it was.", "In our tests the cohesive energies of 22 transition metals missed by 0.4 eV per atom on average, and a compound carries its elements' errors in proportion.", "The states at the Fermi level are averaged over about 0.1 eV.", "A label such as Ni1 counts that element's sites, in the structure's order.", "The formation energy is relative to bcc Ta, ferromagnetic fcc Ni and α-Ga.", "Our list of phases has no other structure of this formula, so none was compared."], "structure": {"cell": {"a": 4.371, "b": 7.817, "c": 4.371, "beta": 103.8}, "sites": [["Ta", "2a", 0, 0, 0], ["Ni", "4g", 0, 0.3338, 0], ["Ni", "4h", 0, 0.1682, 0.5], ["Ga", "2d", 0, 0.5, 0.5]], "relaxed_in": "r²SCAN", "before_relaxation": {"source": "a calculated one from the Alexandria database", "space_group": "C2/m", "cell": {"a": 4.429, "b": 7.891, "c": 4.427, "beta": 104.19}, "sites": [["Ta", "2a", 0, 0, 0], ["Ni", "4g", 0, 0.3335, 0], ["Ni", "4h", 0, 0.1677, 0.5], ["Ga", "2d", 0, 0.5, 0.5]]}}, "values": {"formation_energy_eV_per_atom": -0.279, "energy_above_hull_meV_per_atom": 84, "cohesive_energy_eV_per_atom": 5.18, "band_gap_eV": 0.0, "states_at_fermi_level_per_eV_per_atom": 0.43, "unenhanced_sommerfeld_coefficient_mJ_per_K2_per_mol_of_atoms": 1.01, "density_g_per_cm3": 11.12, "volume_Å3_per_atom": 12.09, "magnetic_order": "none", "formation_energy_with_spin_orbit_eV_per_atom": -0.282, "band_gap_with_spin_orbit_eV": 0.0, "states_at_fermi_level_with_spin_orbit_per_eV_per_atom": 0.43, "dimensions_of_bonding": 3, "is_polar": false, "nearest_neighbours_Å": {"Ni–Ni": 2.53, "Ni–Ga": 2.54, "Ta–Ni": 2.54}, "neighbours": {"Ta": "10 Ni (4 at 2.54, 4 at 2.55 and 2 at 2.61 Å) and 2 Ga at 2.70 Å [cuboctahedron]", "Ni1": "7 Ni at 2.54 to 2.70 Å, 2 Ga at 2.54 Å and 3 Ta (2 at 2.54 and 1 at 2.61 Å) [cuboctahedron]", "Ni2": "7 Ni at 2.53 to 2.70 Å, 2 Ta at 2.55 Å and 3 Ga (2 at 2.55 and 1 at 2.59 Å) [cuboctahedron]", "Ga": "10 Ni (4 at 2.54, 4 at 2.55 and 2 at 2.59 Å) and 2 Ta at 2.70 Å [cuboctahedron]"}, "lowest_mixture_of_other_formulas": [{"formula": "TaNi6Ga", "space_group": "P4/mmm", "share_of_atoms": 0.667, "formation_energy_eV_per_atom": -0.343, "structure_is_from": "the Materials Project"}, {"formula": "Ni2TaGa", "space_group": "P6_3/mmc", "share_of_atoms": 0.333, "formation_energy_eV_per_atom": -0.405, "structure_is_from": "Alexandria"}], "energy_above_that_mixture_meV_per_atom": 84}, "notes_on_the_results": {"notes": ["The Ni₂TaGa in the mixture lies 37 meV per atom below a measured form, which is in space group Fm-3m (COD 1522471).", "No lower state came from starting with parallel spins."]}, "run_times": {"relaxation_and_ground_state": ["The learned potential PET-OMat, first guess at the structure, which DFT may not use (6 atoms): 9 s on 4 vCPUs (AMD EPYC).", "r²SCAN single point, 5 runs (6 atoms): from 8 s (8×8×8 k-mesh, light settings) to 26 s (1,215 k-points) on 4 vCPUs (Intel Xeon), summing to 90 s.", "r²SCAN relaxation (6 atoms, 525 k-points, 6 steps): 8 s on 16 vCPUs (Intel Xeon).", "r²SCAN single point with band energies (6 atoms, 600 k-points, bands at 788 k-points): 13 s on 16 vCPUs (Intel Xeon).", "r²SCAN single point with density of states (6 atoms, 288 k-points, 2,304-point k-mesh for the density of states): 9 s on 16 vCPUs (Intel Xeon).", "r²SCAN+SOC single point with density of states (6 atoms, 288 k-points, 2,304-point k-mesh for the density of states): 43 s on 16 vCPUs (Intel Xeon).", "Together these used 26 vCPU-minutes."]}}